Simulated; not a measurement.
{"material": "amorphous SiO₂/largely crystalline HfO₂ with an oxide layer of 75% Be and 25% Th", "family": "dipole layers between amorphous silica and largely crystalline hafnia", "design": {"dopant": "Be", "codopant": "Th", "share": 25}, "added_cations_1e14_per_cm2": {"Be": 5.44, "Th": 1.81}, "method": "Learned potentials made this structure. NEP89 quenched the two films, and PET-MAD relaxed them, and then, with every mass set to 25 u, melted the middle of the stack at 5000 K, held it at 3200 K for 4.5 ps, cooled it to 1400 K in 9 ps and then to 100 K, and relaxed it. r²SCAN at 500 eV (PAW, Γ point, dipole correction) then relaxed it for up to 12 steps, towards 0.12 eV/Å. Atoms tagged 0 stayed where the potentials put them, and those tagged 2 moved as one body. The undoped stacks' and crystalline oxides' values were calculated beforehand in the DFT code, with the same PAW files. A threshold shift is the vacuum step of a blank, which is the same stack with a layer of HfO₂, less this stack's.", "check_against_measurements": "This method missed its check: for six elements, differences between mean shifts were 0.32 V off, where 0.25 was allowed and predicting no change gives 0.44. That supports a large change's direction, and not its size. The other quantities are unchecked. No measured shift was compared for Be. No measured shift was compared for Th.", "limits": "There is no silicon channel, gate metal or fixed charge, and the layer was put at the interface by hand. The potentials have no explicit long-range electrostatics. PET-MAD's energies favour large dipoles more than r²SCAN's do, so it probably exaggerates differences between layers. The slab's free faces can set its gap. The melt's height is fixed by an assumed volume for each oxide, which the added thickness mostly repeats.", "note": "This is one small glass. Its step scatters from glass to glass by 0.6 to 1.2 V, depending on the layer, so only the mean of many is a prediction. A state's shares are as the DFT code divides it among the atoms, and another division would give other shares.", "zero_of_the_shifts": "The blank only adds HfO₂ to HfO₂, which should shift nothing, yet its vacuum step lies 0.26 ± 0.05 V from that of the stack with no layer, for an unknown cause. So the zero of these shifts is unsure by about that much, and those from the blank were mostly more negative than the measured ones. This layer's mean shift is negative from the blank and positive from the stack with no layer, so the calculation doesn't show which way it moves a threshold.", "threshold_shift_of_all_cells_V": {"mean": -0.109, "standard_error": 0.065, "cells": 127, "mean_from_the_stack_with_no_layer": 0.157}, "r2SCAN": {"vacuum_step_hafnia_less_silica_eV": -1.922, "slab_gap_eV": 4.21, "highest_filled_state_shares": {"O": 0.94, "Si": 0.02, "Hf": 0.01, "Be": 0.02, "Th": 0.01}, "lowest_empty_state_shares": {"O": 0.39, "Si": 0.0, "Hf": 0.61, "Be": 0.0, "Th": 0.0}, "threshold_shift_V": 0.232, "largest_force_left_eV_per_angstrom": 0.085, "dopants": {"Be": {"effective_coordination_number": 3.37, "oxygen_bond_angstrom": 1.604, "share_of_its_oxygens_on_Si": 0.4, "share_of_its_oxygens_on_Hf": 0.53}, "Th": {"effective_coordination_number": 4.97, "oxygen_bond_angstrom": 2.316, "share_of_its_oxygens_on_Si": 0.42, "share_of_its_oxygens_on_Hf": 0.5}}, "Si_O_Si_bridges": 43, "oxygens_on_one_Si": 10, "O_O_bonds": 0}, "structure_from_the_learned_potentials": {"cell_angstrom": [10.5, 10.5, 28.0], "elements": "O O O O O O O O O Si O O Si Si O Si Si Si O O O O O O O Si O O O O O Si O O O O O O O O O O Si Si Si O Si O O O Si O O O Si Si O O Si Si Si O Si O Si Si O O Si O Si Si O Hf O O O O O O O Hf Hf O O O Hf Hf O Hf O O O Hf Hf O Hf O O O Hf O O O O O O Hf O O O O Hf O O Hf O Hf Hf O O O O Hf O Hf O O O O O Hf O Hf Hf O Hf Hf O Hf O Hf O O O O O Be Th Be O O O Th Be O O O O Be Be Be", "tags": "100100010010101110101101110110001101111000110010000000101110111110110000222121121221112121122211111112121211212221111122122112111222221221222122111111111111111111", "positions_angstrom": [[2.384, 2.195, 10.488], [7.977, 2.748, 6.905], [0.426, 9.484, 7.488], [1.974, 9.618, 12.607], [2.584, 2.646, 5.778], [4.185, 0.449, 6.239], [9.515, 9.741, 5.301], [1.853, 5.565, 10.041], [2.039, 4.202, 7.804], [7.746, 1.691, 8.101], [0.44, 7.546, 10.691], [6.371, 1.012, 7.644], [2.226, 0.84, 9.568], [0.568, 9.525, 5.861], [6.85, 4.752, 13.128], [5.232, 4.814, 9.636], [1.128, 6.219, 11.333], [9.56, 9.828, 8.275], [5.643, 0.647, 10.225], [1.297, 8.131, 5.364], [8.617, 6.36, 9.979], [3.36, 10.182, 9.811], [8.597, 4.931, 5.664], [8.679, 7.661, 11.993], [7.496, 2.257, 9.604], [2.216, 2.323, 12.157], [0.085, 3.268, 6.276], [7.168, 9.479, 12.831], [5.543, 5.703, 10.954], [8.351, 9.051, 7.52], [9.152, 0.88, 8.105], [5.559, 10.349, 6.897], [5.843, 2.692, 14.693], [1.968, 3.725, 12.938], [2.138, 6.81, 7.54], [0.912, 0.098, 10.298], [9.265, 9.118, 9.731], [6.387, 2.376, 12.055], [3.376, 1.445, 12.799], [9.245, 4.48, 8.248], [2.243, 1.184, 7.93], [7.773, 6.522, 7.615], [9.347, 7.695, 10.521], [5.762, 8.807, 12.344], [9.147, 3.828, 6.739], [1.614, 5.299, 5.481], [6.801, 3.106, 13.44], [8.038, 7.598, 5.278], [1.598, 0.23, 5.528], [6.657, 4.666, 8.875], [1.607, 3.85, 6.286], [4.051, 5.562, 8.798], [10.165, 6.702, 6.644], [6.602, 9.758, 5.757], [6.117, 2.156, 10.489], [1.216, 6.734, 6.204], [9.83, 9.867, 12.605], [4.516, 9.526, 12.986], [4.936, 9.803, 9.685], [2.69, 1.112, 6.361], [5.622, 5.66, 12.557], [2.09, 6.746, 12.542], [8.649, 8.842, 13.076], [5.508, 8.678, 10.725], [0.689, 10.463, 11.954], [8.066, 5.465, 8.795], [4.986, 3.246, 10.021], [9.992, 7.563, 17.109], [8.619, 6.443, 6.242], [5.19, 9.317, 8.129], [2.451, 5.576, 8.552], [8.099, 9.102, 5.908], [5.572, 4.014, 20.904], [4.102, 7.514, 22.292], [2.807, 2.268, 22.667], [4.191, 5.591, 18.79], [5.249, 9.264, 22.717], [6.892, 5.818, 19.07], [9.707, 3.863, 17.403], [8.102, 4.016, 20.714], [6.505, 0.836, 17.15], [6.689, 5.764, 21.195], [1.438, 2.267, 21.192], [4.254, 4.156, 16.65], [8.028, 9.267, 16.921], [1.822, 9.184, 18.866], [1.439, 9.266, 21.19], [0.355, 5.686, 17.378], [0.0, 2.264, 22.718], [2.922, 0.621, 18.547], [1.606, 0.599, 17.041], [2.808, 9.269, 22.664], [2.806, 5.77, 22.666], [4.102, 0.514, 22.294], [8.147, 4.206, 18.654], [6.83, 4.084, 17.097], [3.086, 3.949, 18.495], [4.059, 10.176, 17.316], [1.765, 4.144, 16.961], [8.331, 2.776, 13.782], [5.824, 9.365, 17.112], [2.852, 7.516, 20.707], [1.655, 2.351, 18.991], [5.247, 5.764, 22.717], [10.485, 5.246, 11.914], [8.057, 5.767, 22.671], [4.211, 2.231, 18.297], [5.635, 2.585, 16.65], [0.322, 4.017, 20.905], [6.787, 9.243, 19.068], [0.323, 7.516, 20.904], [0.001, 9.266, 22.717], [9.353, 7.516, 22.297], [9.414, 5.87, 18.834], [9.485, 9.314, 19.0], [5.626, 5.841, 17.25], [9.648, 0.92, 17.432], [0.211, 9.577, 17.387], [4.101, 4.013, 22.295], [8.102, 0.516, 20.713], [4.838, 7.724, 17.836], [8.059, 2.268, 22.672], [8.104, 7.515, 20.713], [0.544, 2.374, 16.985], [1.651, 5.766, 19.041], [6.69, 2.266, 21.197], [0.544, 2.657, 15.108], [0.817, 8.785, 15.531], [7.414, 2.304, 19.088], [2.852, 0.516, 20.708], [5.574, 0.516, 20.905], [9.355, 0.514, 22.296], [0.324, 0.516, 20.901], [1.438, 5.767, 21.191], [3.058, 7.329, 18.617], [5.249, 2.265, 22.722], [6.69, 9.265, 21.194], [8.043, 0.389, 18.534], [5.576, 7.515, 20.904], [9.352, 4.015, 22.299], [8.058, 9.268, 22.67], [8.337, 7.622, 18.496], [2.85, 4.016, 20.711], [10.5, 5.766, 22.72], [7.335, 6.93, 16.789], [6.029, 8.617, 15.302], [4.893, 6.266, 15.431], [2.146, 8.042, 15.639], [2.958, 5.244, 14.749], [4.927, 7.642, 14.673], [5.675, 7.262, 13.033], [0.24, 5.924, 15.221], [8.826, 8.174, 14.578], [10.142, 3.976, 13.645], [2.457, 8.14, 13.106], [0.749, 1.539, 12.423], [2.218, 6.972, 16.811], [3.175, 7.822, 14.508], [4.304, 4.986, 13.149], [10.204, 7.58, 15.399], [7.612, 8.184, 15.72], [3.368, 10.463, 12.819]]}, "structure_after_r2SCAN": {"cell_angstrom": [10.5, 10.5, 28.0], "elements": "O O O O O O O O O Si O O Si Si O Si Si Si O O O O O O O Si O O O O O Si O O O O O O O O O O Si Si Si O Si O O O Si O O O Si Si O O Si Si Si O Si O Si Si O O Si O Si Si O Hf O O O O O O O Hf Hf O O O Hf Hf O Hf O O O Hf Hf O Hf O O O Hf O O O O O O Hf O O O O Hf O O Hf O Hf Hf O O O O Hf O Hf O O O O O Hf O Hf Hf O Hf Hf O Hf O Hf O O O O O Be Th Be O O O Th Be O O O O Be Be Be", "tags": "100100010010101110101101110110001101111000110010000000101110111110110000222121121221112121122211111112121211212221111122122112111222221221222122111111111111111111", "positions_angstrom": [[2.398, 2.201, 10.45], [7.977, 2.748, 6.905], [0.426, 9.484, 7.488], [1.942, 9.732, 12.513], [2.584, 2.646, 5.778], [4.185, 0.449, 6.239], [9.515, 9.741, 5.301], [1.864, 5.557, 10.039], [2.039, 4.202, 7.804], [7.746, 1.691, 8.101], [0.433, 7.578, 10.55], [6.371, 1.012, 7.644], [2.206, 0.848, 9.541], [0.568, 9.525, 5.861], [6.81, 4.834, 13.1], [5.237, 4.836, 9.616], [1.093, 6.271, 11.258], [9.56, 9.828, 8.275], [5.554, 0.688, 10.212], [1.297, 8.131, 5.364], [8.593, 6.376, 9.974], [3.304, 10.16, 9.787], [8.597, 4.931, 5.664], [8.713, 7.719, 11.956], [7.474, 2.25, 9.602], [2.176, 2.414, 12.097], [0.085, 3.268, 6.276], [7.146, 9.574, 12.675], [5.604, 5.769, 10.886], [8.351, 9.051, 7.52], [9.152, 0.88, 8.105], [5.559, 10.349, 6.897], [5.701, 2.795, 14.594], [1.9, 3.854, 12.792], [2.138, 6.81, 7.54], [0.851, 0.159, 10.225], [9.216, 9.157, 9.73], [6.367, 2.432, 12.019], [3.307, 1.567, 12.828], [9.245, 4.48, 8.248], [2.243, 1.184, 7.93], [7.773, 6.522, 7.615], [9.333, 7.718, 10.47], [5.734, 8.894, 12.243], [9.147, 3.828, 6.739], [1.614, 5.299, 5.481], [6.731, 3.181, 13.401], [8.038, 7.598, 5.278], [1.598, 0.23, 5.528], [6.657, 4.666, 8.875], [1.607, 3.85, 6.286], [4.051, 5.562, 8.798], [10.165, 6.702, 6.644], [6.602, 9.758, 5.757], [6.08, 2.18, 10.463], [1.216, 6.734, 6.204], [9.787, 9.988, 12.526], [4.504, 9.668, 12.845], [4.887, 9.827, 9.656], [2.69, 1.112, 6.361], [5.609, 5.75, 12.481], [2.016, 6.848, 12.471], [8.615, 8.953, 12.964], [5.493, 8.69, 10.645], [0.646, 10.563, 11.876], [8.066, 5.465, 8.795], [4.958, 3.279, 10.006], [9.92, 7.708, 16.92], [8.619, 6.443, 6.242], [5.19, 9.317, 8.129], [2.451, 5.576, 8.552], [8.099, 9.102, 5.908], [5.49, 4.176, 20.674], [4.02, 7.677, 22.062], [2.725, 2.43, 22.436], [4.105, 5.759, 18.601], [5.167, 9.426, 22.487], [6.812, 5.971, 18.858], [9.63, 3.997, 17.192], [8.02, 4.178, 20.484], [6.438, 0.966, 16.955], [6.607, 5.926, 20.965], [1.356, 2.43, 20.962], [4.188, 4.306, 16.502], [7.981, 9.438, 16.717], [1.742, 9.336, 18.634], [1.357, 9.428, 20.959], [0.264, 5.824, 17.167], [-0.082, 2.426, 22.488], [2.83, 0.763, 18.312], [1.522, 0.738, 16.814], [2.726, 9.431, 22.434], [2.724, 5.933, 22.435], [4.02, 0.676, 22.064], [8.068, 4.365, 18.426], [6.769, 4.258, 16.87], [3.002, 4.114, 18.293], [3.997, 10.357, 17.094], [1.688, 4.302, 16.755], [8.24, 2.839, 13.813], [5.75, 9.511, 16.914], [2.77, 7.678, 20.477], [1.564, 2.508, 18.766], [5.165, 5.926, 22.487], [10.409, 5.333, 11.802], [7.974, 5.929, 22.441], [4.123, 2.38, 18.135], [5.567, 2.726, 16.548], [0.24, 4.179, 20.675], [6.715, 9.394, 18.846], [0.241, 7.679, 20.674], [-0.082, 9.428, 22.487], [9.271, 7.678, 22.067], [9.333, 6.013, 18.623], [9.423, 9.48, 18.782], [5.542, 5.993, 17.067], [9.562, 1.089, 17.206], [0.104, 9.732, 17.14], [4.019, 4.176, 22.065], [8.02, 0.678, 20.482], [4.734, 7.889, 17.626], [7.976, 2.43, 22.442], [8.022, 7.677, 20.483], [0.477, 2.518, 16.789], [1.567, 5.916, 18.826], [6.608, 2.428, 20.967], [0.562, 2.79, 14.92], [0.748, 8.898, 15.314], [7.284, 2.472, 18.845], [2.77, 0.679, 20.478], [5.492, 0.678, 20.675], [9.273, 0.677, 22.066], [0.241, 0.678, 20.671], [1.355, 5.93, 20.961], [2.96, 7.484, 18.398], [5.167, 2.427, 22.492], [6.608, 9.428, 20.964], [7.974, 0.549, 18.305], [5.494, 7.677, 20.674], [9.27, 4.178, 22.068], [7.976, 9.431, 22.44], [8.272, 7.778, 18.295], [2.768, 4.178, 20.48], [10.417, 5.928, 22.489], [7.239, 7.114, 16.615], [5.97, 8.761, 15.113], [4.816, 6.398, 15.253], [2.084, 8.177, 15.452], [2.903, 5.348, 14.576], [4.86, 7.78, 14.516], [5.636, 7.357, 12.939], [0.105, 6.05, 15.042], [8.756, 8.299, 14.463], [10.031, 4.073, 13.522], [2.392, 8.26, 12.983], [0.706, 1.635, 12.334], [2.136, 7.092, 16.598], [3.14, 7.989, 14.356], [4.265, 5.068, 12.992], [10.124, 7.69, 15.221], [7.539, 8.34, 15.549], [3.331, 10.58, 12.772]]}, "run_times": ["melt and quench of 2 cells with the learned potential PET-MAD, 64 runs (162 atoms): 2,350 to 7,315 s each on 4 vCPUs (AMD EPYC, Intel Xeon).", "r²SCAN relaxation, 128 runs (162 atoms): 141 to 1,270 s each on 16 vCPUs (AMD EPYC, Intel Xeon).", "HSE06 single point, 4 runs (162 atoms): 645 to 1,052 s each on 16 vCPUs (AMD EPYC, Intel Xeon)."]}